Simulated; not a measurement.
{"formula": "Ni3Pt", "space_group": "Pm-3m", "property": "dilute substitutional solute", "of": {"solute": "Cr"}, "method": {"name": "r²SCAN supercell, relaxed in a fixed cell and corrected for its strain", "program": "dft", "known_error": "In pure non-magnetic metals, plain r²SCAN missed 22 measured heats of solution by 0.13 eV on average and up to 0.5, 32 changes of volume by 0.6 Å³ and up to 3.8, with transition metals' the worst, and 18 bindings with a vacancy by 0.07 eV and up to 0.2, and all three heats at saturation were 0.3 to 0.7 eV too high; no compound was checked; no magnet was checked in this functional."}, "notes": ["One atom of Cr took the place of one of Ni or Pt in a ferromagnetic supercell of 64 atoms that repeats every 10.2 Å, and the atoms were relaxed in the fixed cell. Each of two unlike sites was calculated.", "No site between the atoms was calculated. Each relaxation kept its starting symmetry, so a lower form with less would have been missed. Zero-point motion and the entropy of vibrations are left out.", "The values leave out spin–orbit coupling.", "The remaining notes are on the crystal's structure and ground state.", "r²SCAN can give a metal moments that are too large, or that the real one lacks, and can choose the wrong order."], "values": {"replaces": "Ni", "heat_of_solution_from_its_element_eV": -0.15, "chemical_potential_of_the_replaced_atom_for_that_heat_from_its_element_eV": -0.05, "heat_of_solution_at_saturation_eV": 0.5, "change_of_volume_Å3_per_solute_atom": 2.2, "solute_moment_μB": -2.8}, "structure": {"cell": {"a": 3.623}, "sites": [["Ni", "3c", 0, 0.5, 0.5], ["Pt", "1a", 0, 0, 0]], "relaxed_in": "r²SCAN", "starting_structure": "a calculated one from the Materials Project"}, "ground_state": {"method": "r²SCAN", "program": "dft", "energy_above_hull_meV_per_atom": 0, "magnetic_order": "ferromagnetic"}, "notes_on_the_results": {"notes": ["Its heat of solution on Ni is −0.15 eV, counted from antiferromagnetic bcc Cr (space group Im-3m), so dissolving it gives off heat. That is for the growth of the host that favours the solute most, with a chemical potential, counted from the element at 0 K, of −0.05 eV for Ni, in equilibrium with solid NiPt from the Materials Project. It would be 0.35 eV on Pt, in the growth that favours each. So those differences aren't site preferences. In a growth in which the host is poorest in Ni, the Cr prefers the site of Ni to that of Pt by 0.64 eV. In a growth in which the host is poorest in Pt, the Cr prefers the site of Ni to that of Pt by 0.45 eV. At saturation the heat on Ni is 0.50 eV, with chemical potentials, counted from the elements at 0 K, of −0.60 eV for Cr and 0.00 eV for Ni, in equilibrium with elemental Ni and solid CrPt from the Materials Project. The higher that is, the less dissolves. r²SCAN puts the magnetic metal Cr too low in energy beside many of its compounds, so a heat that is counted from it may be some tenths of an eV too high, above all where the solute loses its moment.", "Relaxing moves the nearest atoms: 8 Ni by 0.02 Å outwards on average; 4 Pt by 0.01 Å outwards on average. By the cell's stress and the host's bulk modulus, each atom of Cr would swell the crystal by 2.2 Å³, or 19% of a mean atom's volume. The Cr has a moment of 2.81 μB, against the host's. It changes the crystal's net moment by −4.93 μB."]}, "run_times": {"this_property": ["Choice of a supercell: 4 s on 16 vCPUs (AMD EPYC).", "r²SCAN single point, 3 runs (4 atoms, 3,456 k-points, spin-polarised): 12 to 16 s each on 4 vCPUs (AMD EPYC), summing to 44 s.", "r²SCAN single point, 6 runs (64 atoms, spin-polarised): from 46 s (3×3×3 k-mesh) to 5.8 min (6×6×6 k-mesh) on 16 vCPUs (AMD EPYC), summing to 14 min.", "r²SCAN relaxation in a fixed cell, 5 runs (64 atoms, 3×3×3 k-mesh, spin-polarised): from 58 s (3 steps) to 2.1 min (5 steps) on 16 vCPUs (AMD EPYC), summing to 7.7 min.", "Together these used 5.9 vCPU-hours.", "Its runs, timed or not, include those on the perfect crystal, but not any shared ones behind its elements' energies and its competing phases."]}}